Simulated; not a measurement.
{"series": "Dopants on 1.85% of the Si sites of Si (9.2×10²⁰ cm⁻³)", "what_changes": "the dopant", "about": "These values are gathered from the members' own records, and the series may have further members that aren't given here. A pair of members is compared in the methods that have both. The methods disagree on it if two put it in opposite orders, each by more than any stated margin, and it's otherwise too close to tell if one is within that margin. Signs are counted likewise. A percentage is null where the mean size is within the margin. Agreement between methods doesn't show that they're right.", "quantities": [{"quantity": "free electrons for each dopant, with holes negative", "methods_and_checks": ["Plane-wave PAW calculations in VASP 6.6.1 (our patched build) of ordered supercells with the undoped lattice, on r²SCAN's structures (with rVV10 in a layered host), with no spin–orbit coupling. Our own script unfolds their bands onto the host's."], "members": [{"member": "B", "HSE06": -1.0, "r²SCAN": -1.0, "TASK": -1.0, "LAK": -1.0}, {"member": "C", "note": "In HSE06, r²SCAN, TASK and LAK other states lie between the host's edges, so the cell's own gap is narrower.", "HSE06": 0.0, "r²SCAN": 0.0, "TASK": 0.0, "LAK": 0.0}, {"member": "N", "note": "It lowers its site's symmetry to the point group 3m. Another site or form lies close, and the other methods might prefer it. In HSE06, r²SCAN, TASK and LAK it has a moment. In HSE06, r²SCAN, TASK and LAK other states lie between the host's edges, so the cell's own gap is narrower.", "HSE06": 0.0, "r²SCAN": 0.0, "TASK": 0.0, "LAK": 0.0}, {"member": "Al", "HSE06": -1.0, "r²SCAN": -1.0, "TASK": -1.0, "LAK": -1.0}, {"member": "Ga", "HSE06": -1.0, "r²SCAN": -1.0, "TASK": -1.0, "LAK": -1.0}, {"member": "Ge", "HSE06": 0.0, "r²SCAN": 0.0, "TASK": 0.0, "LAK": 0.0}, {"member": "As", "note": "In HSE06, r²SCAN, TASK and LAK its effect on the Fermi level is uncertain.", "HSE06": 1.0, "r²SCAN": 1.0, "TASK": 1.0, "LAK": 1.0}, {"member": "In", "note": "In HSE06 and LAK its carriers are neither clearly free nor clearly bound. In r²SCAN and TASK its effect on the Fermi level is uncertain. In HSE06 and LAK a band edge isn't well defined. In r²SCAN and TASK it mixes so much with the band that its mass is rough.", "r²SCAN": -1.0, "TASK": -1.0}, {"member": "Sn", "HSE06": 0.0, "r²SCAN": 0.0, "TASK": 0.0, "LAK": 0.0}, {"member": "Sb", "HSE06": 1.0, "r²SCAN": 1.0, "TASK": 1.0, "LAK": 1.0}, {"member": "Te", "note": "In TASK and LAK it mixes so much with the band that its mass is rough.", "HSE06": 2.0, "r²SCAN": 2.0, "TASK": 2.0, "LAK": 2.0}, {"member": "Bi", "HSE06": 1.0, "r²SCAN": 1.0, "TASK": 1.0, "LAK": 1.0}], "agreement": {"margin": 0.15, "all methods": {"on_each_member's_sign": {"agree": 8, "disagree": 0, "too_close_to_tell": 4}, "on_each_pair's_order": {"agree": 51, "disagree": 0, "too_close_to_tell": 15}}, "TASK against r²SCAN": {"on_each_member's_sign": {"agree": 8, "disagree": 0, "too_close_to_tell": 4}, "on_each_pair's_order": {"agree": 51, "disagree": 0, "too_close_to_tell": 15}, "mean_difference": 0.0, "mean_absolute_difference_as_percent_of_the_mean_size": 0.0, "mean_absolute_difference_in_changes_between_members_as_percent_of_their_mean_size": 0.0}, "HSE06 against r²SCAN": {"on_each_member's_sign": {"agree": 7, "disagree": 0, "too_close_to_tell": 4}, "on_each_pair's_order": {"agree": 43, "disagree": 0, "too_close_to_tell": 12}, "mean_difference": 0.0, "mean_absolute_difference_as_percent_of_the_mean_size": 0.0, "mean_absolute_difference_in_changes_between_members_as_percent_of_their_mean_size": 0.0}, "LAK against r²SCAN": {"on_each_member's_sign": {"agree": 7, "disagree": 0, "too_close_to_tell": 4}, "on_each_pair's_order": {"agree": 43, "disagree": 0, "too_close_to_tell": 12}, "mean_difference": 0.0, "mean_absolute_difference_as_percent_of_the_mean_size": 0.0, "mean_absolute_difference_in_changes_between_members_as_percent_of_their_mean_size": 0.0}}}, {"quantity": "the change in the gap between the host's band edges, at the undoped lattice, in eV", "methods_and_checks": ["Plane-wave PAW calculations in VASP 6.6.1 (our patched build) of ordered supercells with the undoped lattice, on r²SCAN's structures (with rVV10 in a layered host), with no spin–orbit coupling. Our own script unfolds their bands onto the host's. None of these functionals has the carriers' dynamical screening, which narrows a real doped crystal's gap, and only the hybrid has part of their exchange. The gap's narrowing by carriers missed our check: for Si in β-Ga₂O₃ and Zn in GaAs, HSE06 gave only about 12% of that inferred from measurements, and the meta-GGAs about 5%. For 11 isovalent dopants in tetrahedral hosts and In₂O₃, HSE06's change of gap, with the lattice free, always had the measured sign, and a median error of 0.02 eV, or 18% (15 to 34% in the meta-GGAs). It missed our check on the differences between one host's dopants. The array's shape matters. For 147 dopants in two shapes of cell, scaled to one concentration, r²SCAN's change of gap differed by a median of 0.012 eV (28% of it), and for one in ten by over 0.04 eV, or more than its own size. The edges are the host's own, at Γ and at 0.83 of the way from Γ to X, and each is the mean of any states that the dopant splits, at one k-point of the cell. Its own states, a split-off one or another valley may lie further into the gap."], "members": [{"member": "B", "HSE06": -0.051, "r²SCAN": -0.016, "TASK": -0.02, "LAK": -0.015}, {"member": "C", "note": "In HSE06, r²SCAN, TASK and LAK other states lie between the host's edges, so the cell's own gap is narrower.", "HSE06": -0.009, "r²SCAN": -0.015, "TASK": -0.021, "LAK": -0.021}, {"member": "N", "note": "It lowers its site's symmetry to the point group 3m. Another site or form lies close, and the other methods might prefer it. In HSE06, r²SCAN, TASK and LAK it has a moment. In HSE06, r²SCAN, TASK and LAK other states lie between the host's edges, so the cell's own gap is narrower.", "HSE06": 0.035, "r²SCAN": 0.042, "TASK": 0.042, "LAK": 0.014}, {"member": "Al", "HSE06": -0.145, "r²SCAN": -0.101, "TASK": -0.105, "LAK": -0.112}, {"member": "Ga", "HSE06": -0.146, "r²SCAN": -0.104, "TASK": -0.109, "LAK": -0.114}, {"member": "Ge", "HSE06": -0.008, "r²SCAN": -0.006, "TASK": -0.006, "LAK": -0.008}, {"member": "As", "note": "In HSE06, r²SCAN, TASK and LAK its effect on the Fermi level is uncertain.", "HSE06": -0.029, "r²SCAN": -0.008, "TASK": -0.02, "LAK": -0.013}, {"member": "In", "note": "In HSE06 and LAK its carriers are neither clearly free nor clearly bound. In r²SCAN and TASK its effect on the Fermi level is uncertain. In HSE06 and LAK a band edge isn't well defined. In r²SCAN and TASK it mixes so much with the band that its mass is rough.", "r²SCAN": -0.244, "TASK": -0.254}, {"member": "Sn", "HSE06": -0.064, "r²SCAN": -0.059, "TASK": -0.064, "LAK": -0.07}, {"member": "Sb", "HSE06": -0.042, "r²SCAN": -0.019, "TASK": -0.033, "LAK": -0.024}, {"member": "Te", "note": "In TASK and LAK it mixes so much with the band that its mass is rough.", "HSE06": -0.108, "r²SCAN": -0.058, "TASK": -0.102, "LAK": -0.087}, {"member": "Bi", "HSE06": -0.09, "r²SCAN": -0.06, "TASK": -0.091, "LAK": -0.079}], "agreement": {"margin": 0.01, "all methods": {"on_each_member's_sign": {"agree": 9, "disagree": 0, "too_close_to_tell": 3}, "on_each_pair's_order": {"agree": 52, "disagree": 0, "too_close_to_tell": 14}}, "TASK against r²SCAN": {"on_each_member's_sign": {"agree": 10, "disagree": 0, "too_close_to_tell": 2}, "on_each_pair's_order": {"agree": 52, "disagree": 0, "too_close_to_tell": 14}, "mean_difference": -0.0113, "mean_absolute_difference_as_percent_of_the_mean_size": 18.4, "mean_absolute_difference_in_changes_between_members_as_percent_of_their_mean_size": 17.5}, "HSE06 against r²SCAN": {"on_each_member's_sign": {"agree": 8, "disagree": 0, "too_close_to_tell": 3}, "on_each_pair's_order": {"agree": 43, "disagree": 0, "too_close_to_tell": 12}, "mean_difference": -0.023, "mean_absolute_difference_as_percent_of_the_mean_size": 54.3, "mean_absolute_difference_in_changes_between_members_as_percent_of_their_mean_size": 44.7}, "LAK against r²SCAN": {"on_each_member's_sign": {"agree": 9, "disagree": 0, "too_close_to_tell": 2}, "on_each_pair's_order": {"agree": 43, "disagree": 0, "too_close_to_tell": 12}, "mean_difference": -0.0114, "mean_absolute_difference_as_percent_of_the_mean_size": 26.0, "mean_absolute_difference_in_changes_between_members_as_percent_of_their_mean_size": 22.4}}}, {"quantity": "the change in the gap once the lattice is free, in eV", "methods_and_checks": ["Plane-wave PAW calculations in VASP 6.6.1 (our patched build) of ordered supercells with the undoped lattice, on r²SCAN's structures (with rVV10 in a layered host), with no spin–orbit coupling. Our own script unfolds their bands onto the host's. None of these functionals has the carriers' dynamical screening, which narrows a real doped crystal's gap, and only the hybrid has part of their exchange. The gap's narrowing by carriers missed our check: for Si in β-Ga₂O₃ and Zn in GaAs, HSE06 gave only about 12% of that inferred from measurements, and the meta-GGAs about 5%. For 11 isovalent dopants in tetrahedral hosts and In₂O₃, HSE06's change of gap, with the lattice free, always had the measured sign, and a median error of 0.02 eV, or 18% (15 to 34% in the meta-GGAs). It missed our check on the differences between one host's dopants. The array's shape matters. For 147 dopants in two shapes of cell, scaled to one concentration, r²SCAN's change of gap differed by a median of 0.012 eV (28% of it), and for one in ten by over 0.04 eV, or more than its own size. The edges are the host's own, at Γ and at 0.83 of the way from Γ to X, and each is the mean of any states that the dopant splits, at one k-point of the cell. Its own states, a split-off one or another valley may lie further into the gap. To that is added the undoped host's change of gap, in r²SCAN, under the strain that would free the doped cell."], "members": [{"member": "B", "HSE06": -0.079, "r²SCAN": -0.043, "TASK": -0.047, "LAK": -0.042}, {"member": "C", "note": "In HSE06, r²SCAN, TASK and LAK other states lie between the host's edges, so the cell's own gap is narrower.", "HSE06": -0.045, "r²SCAN": -0.051, "TASK": -0.057, "LAK": -0.057}, {"member": "N", "note": "It lowers its site's symmetry to the point group 3m. Another site or form lies close, and the other methods might prefer it. In HSE06, r²SCAN, TASK and LAK it has a moment. In HSE06, r²SCAN, TASK and LAK other states lie between the host's edges, so the cell's own gap is narrower.", "HSE06": 0.009, "r²SCAN": 0.016, "TASK": 0.015, "LAK": -0.012}, {"member": "Al", "HSE06": -0.137, "r²SCAN": -0.093, "TASK": -0.097, "LAK": -0.103}, {"member": "Ga", "HSE06": -0.142, "r²SCAN": -0.099, "TASK": -0.105, "LAK": -0.11}, {"member": "Ge", "HSE06": -0.004, "r²SCAN": -0.003, "TASK": -0.002, "LAK": -0.005}, {"member": "As", "note": "In HSE06, r²SCAN, TASK and LAK its effect on the Fermi level is uncertain.", "HSE06": -0.029, "r²SCAN": -0.008, "TASK": -0.02, "LAK": -0.013}, {"member": "In", "note": "In HSE06 and LAK its carriers are neither clearly free nor clearly bound. In r²SCAN and TASK its effect on the Fermi level is uncertain. In HSE06 and LAK a band edge isn't well defined. In r²SCAN and TASK it mixes so much with the band that its mass is rough.", "r²SCAN": -0.226, "TASK": -0.236}, {"member": "Sn", "HSE06": -0.045, "r²SCAN": -0.04, "TASK": -0.045, "LAK": -0.051}, {"member": "Sb", "HSE06": -0.027, "r²SCAN": -0.004, "TASK": -0.018, "LAK": -0.009}, {"member": "Te", "note": "In TASK and LAK it mixes so much with the band that its mass is rough.", "HSE06": -0.092, "r²SCAN": -0.042, "TASK": -0.086, "LAK": -0.072}, {"member": "Bi", "HSE06": -0.069, "r²SCAN": -0.039, "TASK": -0.069, "LAK": -0.057}], "agreement": {"margin": 0.01, "all methods": {"on_each_member's_sign": {"agree": 8, "disagree": 1, "too_close_to_tell": 3}, "on_each_pair's_order": {"agree": 49, "disagree": 2, "too_close_to_tell": 15}}, "TASK against r²SCAN": {"on_each_member's_sign": {"agree": 9, "disagree": 0, "too_close_to_tell": 3}, "on_each_pair's_order": {"agree": 53, "disagree": 1, "too_close_to_tell": 12}, "mean_difference": -0.0112, "mean_absolute_difference_as_percent_of_the_mean_size": 20.6, "mean_absolute_difference_in_changes_between_members_as_percent_of_their_mean_size": 20.1}, "HSE06 against r²SCAN": {"on_each_member's_sign": {"agree": 7, "disagree": 0, "too_close_to_tell": 4}, "on_each_pair's_order": {"agree": 41, "disagree": 1, "too_close_to_tell": 13}, "mean_difference": -0.0231, "mean_absolute_difference_as_percent_of_the_mean_size": 60.7, "mean_absolute_difference_in_changes_between_members_as_percent_of_their_mean_size": 55.1}, "LAK against r²SCAN": {"on_each_member's_sign": {"agree": 7, "disagree": 1, "too_close_to_tell": 3}, "on_each_pair's_order": {"agree": 38, "disagree": 0, "too_close_to_tell": 17}, "mean_difference": -0.0114, "mean_absolute_difference_as_percent_of_the_mean_size": 29.0, "mean_absolute_difference_in_changes_between_members_as_percent_of_their_mean_size": 27.4}}}, {"quantity": "the Fermi level's depth into the valence band, in eV", "methods_and_checks": ["Plane-wave PAW calculations in VASP 6.6.1 (our patched build) of ordered supercells with the undoped lattice, on r²SCAN's structures (with rVV10 in a layered host), with no spin–orbit coupling. Our own script unfolds their bands onto the host's. The rise of the absorption edge, or of the Fermi level over the valence edge, missed our check: for 10 donors in oxides and GaN, HSE06's was always above the measured one, by a median of 0.24 eV, or 82%, and the meta-GGAs' by 0.23 to 0.29 eV. It had the right order in 39 of the 41 pairs of one lab's samples that differ by over 0.05 eV. Between two shapes of cell, for 120 donors and acceptors in r²SCAN, the dopant's effect on the Fermi level differed by a median of 0.006 eV (2% of its depth), and for one in ten by over 0.04 eV (9%). Its effect on the mass differed by under 4% of the mass for nine in ten."], "members": [{"member": "B", "HSE06": 0.294, "r²SCAN": 0.285, "TASK": 0.322, "LAK": 0.282}, {"member": "Al", "HSE06": 0.286, "r²SCAN": 0.278, "TASK": 0.312, "LAK": 0.272}, {"member": "Ga", "HSE06": 0.297, "r²SCAN": 0.289, "TASK": 0.324, "LAK": 0.283}, {"member": "In", "note": "In HSE06 and LAK its carriers are neither clearly free nor clearly bound. In r²SCAN and TASK its effect on the Fermi level is uncertain. In HSE06 and LAK a band edge isn't well defined. In r²SCAN and TASK it mixes so much with the band that its mass is rough.", "r²SCAN": 0.294, "TASK": 0.326}], "agreement": {"margin": 0.03, "all methods": {"on_each_member's_sign": {"agree": 4, "disagree": 0}, "on_each_pair's_order": {"agree": 0, "disagree": 0, "too_close_to_tell": 6}}, "TASK against r²SCAN": {"on_each_member's_sign": {"agree": 4, "disagree": 0}, "on_each_pair's_order": {"agree": 0, "disagree": 0, "too_close_to_tell": 6}, "mean_difference": 0.0345, "mean_absolute_difference_as_percent_of_the_mean_size": 12.0, "mean_absolute_difference_in_changes_between_members_as_percent_of_their_mean_size": null}, "HSE06 against r²SCAN": {"on_each_member's_sign": {"agree": 3, "disagree": 0}, "on_each_pair's_order": {"agree": 0, "disagree": 0, "too_close_to_tell": 3}, "mean_difference": 0.00833, "mean_absolute_difference_as_percent_of_the_mean_size": 2.9, "mean_absolute_difference_in_changes_between_members_as_percent_of_their_mean_size": null}, "LAK against r²SCAN": {"on_each_member's_sign": {"agree": 3, "disagree": 0}, "on_each_pair's_order": {"agree": 0, "disagree": 0, "too_close_to_tell": 3}, "mean_difference": -0.005, "mean_absolute_difference_as_percent_of_the_mean_size": 1.8, "mean_absolute_difference_in_changes_between_members_as_percent_of_their_mean_size": null}}}, {"quantity": "the holes' optical mass, in free electron masses", "methods_and_checks": ["Plane-wave PAW calculations in VASP 6.6.1 (our patched build) of ordered supercells with the undoped lattice, on r²SCAN's structures (with rVV10 in a layered host), with no spin–orbit coupling. Our own script unfolds their bands onto the host's. The masses missed our check against measured plasma energies: for 10 pairs of host and dopant, HSE06's median error was 32%, and the meta-GGAs' 19 to 34%. In HSE06, Mo in In₂O₃ got no mass, and counts as a miss. P in Ge was within 1%, Sn in In₂O₃ about 10% too light, C in GaAs 45% too heavy, and Nb in SrTiO₃ 65% too light. Two labs' masses for Al in ZnO themselves differ by a factor of 1.8. Between two shapes of cell, for 120 donors and acceptors in r²SCAN, the dopant's effect on the Fermi level differed by a median of 0.006 eV (2% of its depth), and for one in ten by over 0.04 eV (9%). Its effect on the mass differed by under 4% of the mass for nine in ten."], "members": [{"member": "B", "HSE06": 0.367, "r²SCAN": 0.367, "TASK": 0.334, "LAK": 0.384}, {"member": "Al", "HSE06": 0.379, "r²SCAN": 0.38, "TASK": 0.345, "LAK": 0.4}, {"member": "Ga", "HSE06": 0.369, "r²SCAN": 0.369, "TASK": 0.336, "LAK": 0.389}, {"member": "In", "note": "In HSE06 and LAK its carriers are neither clearly free nor clearly bound. In r²SCAN and TASK its effect on the Fermi level is uncertain. In HSE06 and LAK a band edge isn't well defined. In r²SCAN and TASK it mixes so much with the band that its mass is rough.", "r²SCAN": 0.382, "TASK": 0.35}], "agreement": {"margin": 0.03, "all methods": {"on_each_member's_sign": {"agree": 4, "disagree": 0}, "on_each_pair's_order": {"agree": 0, "disagree": 0, "too_close_to_tell": 6}}, "TASK against r²SCAN": {"on_each_member's_sign": {"agree": 4, "disagree": 0}, "on_each_pair's_order": {"agree": 0, "disagree": 0, "too_close_to_tell": 6}, "mean_difference": -0.0333, "mean_absolute_difference_as_percent_of_the_mean_size": 8.9, "mean_absolute_difference_in_changes_between_members_as_percent_of_their_mean_size": null}, "HSE06 against r²SCAN": {"on_each_member's_sign": {"agree": 3, "disagree": 0}, "on_each_pair's_order": {"agree": 0, "disagree": 0, "too_close_to_tell": 3}, "mean_difference": -0.000333, "mean_absolute_difference_as_percent_of_the_mean_size": 0.1, "mean_absolute_difference_in_changes_between_members_as_percent_of_their_mean_size": null}, "LAK against r²SCAN": {"on_each_member's_sign": {"agree": 3, "disagree": 0}, "on_each_pair's_order": {"agree": 0, "disagree": 0, "too_close_to_tell": 3}, "mean_difference": 0.019, "mean_absolute_difference_as_percent_of_the_mean_size": 5.1, "mean_absolute_difference_in_changes_between_members_as_percent_of_their_mean_size": null}}}, {"quantity": "the holes' optical mass over that of the undoped host's rigid bands with as many, less one, in %", "methods_and_checks": ["Plane-wave PAW calculations in VASP 6.6.1 (our patched build) of ordered supercells with the undoped lattice, on r²SCAN's structures (with rVV10 in a layered host), with no spin–orbit coupling. Our own script unfolds their bands onto the host's. Between two shapes of cell, for 120 donors and acceptors in r²SCAN, the dopant's effect on the Fermi level differed by a median of 0.006 eV (2% of its depth), and for one in ten by over 0.04 eV (9%). Its effect on the mass differed by under 4% of the mass for nine in ten."], "members": [{"member": "B", "HSE06": -1.0, "r²SCAN": 0.0, "TASK": 0.0, "LAK": 0.0}, {"member": "Al", "HSE06": 2.0, "r²SCAN": 4.0, "TASK": 4.0, "LAK": 5.0}, {"member": "Ga", "HSE06": 0.0, "r²SCAN": 1.0, "TASK": 1.0, "LAK": 2.0}, {"member": "In", "note": "In HSE06 and LAK its carriers are neither clearly free nor clearly bound. In r²SCAN and TASK its effect on the Fermi level is uncertain. In HSE06 and LAK a band edge isn't well defined. In r²SCAN and TASK it mixes so much with the band that its mass is rough.", "r²SCAN": 4.0, "TASK": 5.0}], "agreement": {"margin": 8.0, "all methods": {"on_each_member's_sign": {"agree": 0, "disagree": 0, "too_close_to_tell": 4}, "on_each_pair's_order": {"agree": 0, "disagree": 0, "too_close_to_tell": 6}}, "TASK against r²SCAN": {"on_each_member's_sign": {"agree": 0, "disagree": 0, "too_close_to_tell": 4}, "on_each_pair's_order": {"agree": 0, "disagree": 0, "too_close_to_tell": 6}, "mean_difference": 0.25, "mean_absolute_difference_as_percent_of_the_mean_size": null, "mean_absolute_difference_in_changes_between_members_as_percent_of_their_mean_size": null}, "HSE06 against r²SCAN": {"on_each_member's_sign": {"agree": 0, "disagree": 0, "too_close_to_tell": 3}, "on_each_pair's_order": {"agree": 0, "disagree": 0, "too_close_to_tell": 3}, "mean_difference": -1.33, "mean_absolute_difference_as_percent_of_the_mean_size": null, "mean_absolute_difference_in_changes_between_members_as_percent_of_their_mean_size": null}, "LAK against r²SCAN": {"on_each_member's_sign": {"agree": 0, "disagree": 0, "too_close_to_tell": 3}, "on_each_pair's_order": {"agree": 0, "disagree": 0, "too_close_to_tell": 3}, "mean_difference": 0.667, "mean_absolute_difference_as_percent_of_the_mean_size": null, "mean_absolute_difference_in_changes_between_members_as_percent_of_their_mean_size": null}}}, {"quantity": "the lattice's mean linear strain over the dopants' density, in Å³", "methods_and_checks": ["r²SCAN in VASP 6.6.1 (our patched build): the stress of an ordered supercell, relaxed at the undoped lattice, over the host's stiffness. Against measured lattices, for 17 dopants in Si, Ge, diamond, GaAs, GaSb and two oxides, the median error in the strain over the dopants' density was 0.25 Å³, or 9%, with every sign right, which passed our check. In those oxides, Nb's in SrTiO₃ was 1% too large, and Sn's in In₂O₃ 37% too small. It has no layered host."], "members": [{"member": "B", "r²SCAN": -5.78}, {"member": "C", "note": "In HSE06, r²SCAN, TASK and LAK other states lie between the host's edges, so the cell's own gap is narrower.", "r²SCAN": -7.7}, {"member": "N", "note": "It lowers its site's symmetry to the point group 3m. Another site or form lies close, and the other methods might prefer it. In HSE06, r²SCAN, TASK and LAK it has a moment. In HSE06, r²SCAN, TASK and LAK other states lie between the host's edges, so the cell's own gap is narrower.", "r²SCAN": -5.62}, {"member": "Al", "r²SCAN": 1.83}, {"member": "Ga", "r²SCAN": 0.94}, {"member": "Ge", "r²SCAN": 0.76}, {"member": "As", "note": "In HSE06, r²SCAN, TASK and LAK its effect on the Fermi level is uncertain.", "r²SCAN": 0.03}, {"member": "In", "note": "In HSE06 and LAK its carriers are neither clearly free nor clearly bound. In r²SCAN and TASK its effect on the Fermi level is uncertain. In HSE06 and LAK a band edge isn't well defined. In r²SCAN and TASK it mixes so much with the band that its mass is rough.", "r²SCAN": 3.98}, {"member": "Sn", "r²SCAN": 4.08}, {"member": "Sb", "r²SCAN": 3.2}, {"member": "Te", "note": "In TASK and LAK it mixes so much with the band that its mass is rough.", "r²SCAN": 3.31}, {"member": "Bi", "r²SCAN": 4.6}]}, {"quantity": "the scattering potential for holes, in eV Å³", "methods_and_checks": ["Plane-wave PAW calculations in VASP 6.6.1 (our patched build) of ordered supercells with the undoped lattice, on r²SCAN's structures (with rVV10 in a layered host), with no spin–orbit coupling. Our own script unfolds their bands onto the host's. The array folds host states near the valence edge onto each other, and the dopant's self-consistent potential mixes them. The scattering potential is the root-mean-square matrix element between those that first become nearly level, about 0.38 eV from the edge and 0.67 Å⁻¹ apart, times the cell's volume. Where a second band is nearly level at the same wavevector, the mean includes the element with it too, which may be zero by symmetry. In the Born approximation the rate of scattering between them goes as its square. It isn't a mobility, and says nothing of scattering between other states. It's left out where the dopant mixes them strongly with further levels. It hasn't been checked against measurements."], "members": [{"member": "B", "HSE06": 12.0, "r²SCAN": 12.0, "TASK": 13.0, "LAK": 12.0}, {"member": "Al", "HSE06": 48.0, "r²SCAN": 45.0, "TASK": 43.0}, {"member": "Ga", "HSE06": 47.0, "r²SCAN": 44.0, "TASK": 43.0, "LAK": 44.0}], "agreement": {"margin": 10.0, "all methods": {"on_each_member's_sign": {"agree": 3, "disagree": 0}, "on_each_pair's_order": {"agree": 2, "disagree": 0, "too_close_to_tell": 1}}, "r²SCAN against HSE06": {"on_each_member's_sign": {"agree": 3, "disagree": 0}, "on_each_pair's_order": {"agree": 2, "disagree": 0, "too_close_to_tell": 1}, "mean_difference": -2.0, "mean_absolute_difference_as_percent_of_the_mean_size": 5.6, "mean_absolute_difference_in_changes_between_members_as_percent_of_their_mean_size": 8.3}, "TASK against HSE06": {"on_each_member's_sign": {"agree": 3, "disagree": 0}, "on_each_pair's_order": {"agree": 2, "disagree": 0, "too_close_to_tell": 1}, "mean_difference": -2.67, "mean_absolute_difference_as_percent_of_the_mean_size": 9.3, "mean_absolute_difference_in_changes_between_members_as_percent_of_their_mean_size": 16.7}, "LAK against HSE06": {"on_each_member's_sign": {"agree": 2, "disagree": 0}, "on_each_pair's_order": {"agree": 1, "disagree": 0}, "mean_difference": -1.5, "mean_absolute_difference_as_percent_of_the_mean_size": 5.1, "mean_absolute_difference_in_changes_between_members_as_percent_of_their_mean_size": 8.6}}}, {"quantity": "the gap between the cell's own filled and empty bands, at the undoped lattice, in eV", "methods_and_checks": ["Plane-wave PAW calculations in VASP 6.6.1 (our patched build) of ordered supercells with the undoped lattice, on r²SCAN's structures (with rVV10 in a layered host), with no spin–orbit coupling. Our own script unfolds their bands onto the host's. It's over the k-points that were run, and counts the dopant's own bands. It's negative where they overlap, and isn't given where the carriers are clearly free or a band is partly filled."], "members": [{"member": "C", "note": "In HSE06, r²SCAN, TASK and LAK other states lie between the host's edges, so the cell's own gap is narrower.", "HSE06": 0.931, "r²SCAN": 0.511, "TASK": 0.728, "LAK": 0.847}, {"member": "N", "note": "It lowers its site's symmetry to the point group 3m. Another site or form lies close, and the other methods might prefer it. In HSE06, r²SCAN, TASK and LAK it has a moment. In HSE06, r²SCAN, TASK and LAK other states lie between the host's edges, so the cell's own gap is narrower.", "HSE06": 0.225, "r²SCAN": -0.07, "TASK": 0.177, "LAK": 0.183}, {"member": "Ge", "HSE06": 1.141, "r²SCAN": 0.773, "TASK": 1.018, "LAK": 1.127}, {"member": "As", "note": "In HSE06, r²SCAN, TASK and LAK its effect on the Fermi level is uncertain."}, {"member": "In", "note": "In HSE06 and LAK its carriers are neither clearly free nor clearly bound. In r²SCAN and TASK its effect on the Fermi level is uncertain. In HSE06 and LAK a band edge isn't well defined. In r²SCAN and TASK it mixes so much with the band that its mass is rough."}, {"member": "Sn", "HSE06": 1.085, "r²SCAN": 0.72, "TASK": 0.96, "LAK": 1.066}, {"member": "Te", "note": "In TASK and LAK it mixes so much with the band that its mass is rough."}], "agreement": {"margin": 0.01, "all methods": {"on_each_member's_sign": {"agree": 3, "disagree": 1}, "on_each_pair's_order": {"agree": 6, "disagree": 0}}, "r²SCAN against HSE06": {"on_each_member's_sign": {"agree": 3, "disagree": 1}, "on_each_pair's_order": {"agree": 6, "disagree": 0}, "mean_difference": -0.362, "mean_absolute_difference_as_percent_of_the_mean_size": 42.8, "mean_absolute_difference_in_changes_between_members_as_percent_of_their_mean_size": 13.0}, "TASK against HSE06": {"on_each_member's_sign": {"agree": 4, "disagree": 0}, "on_each_pair's_order": {"agree": 6, "disagree": 0}, "mean_difference": -0.125, "mean_absolute_difference_as_percent_of_the_mean_size": 14.8, "mean_absolute_difference_in_changes_between_members_as_percent_of_their_mean_size": 16.1}, "LAK against HSE06": {"on_each_member's_sign": {"agree": 4, "disagree": 0}, "on_each_pair's_order": {"agree": 6, "disagree": 0}, "mean_difference": -0.0398, "mean_absolute_difference_as_percent_of_the_mean_size": 4.7, "mean_absolute_difference_in_changes_between_members_as_percent_of_their_mean_size": 8.0}}}, {"quantity": "the scattering potential for electrons, in eV Å³", "methods_and_checks": ["Plane-wave PAW calculations in VASP 6.6.1 (our patched build) of ordered supercells with the undoped lattice, on r²SCAN's structures (with rVV10 in a layered host), with no spin–orbit coupling. Our own script unfolds their bands onto the host's. The array folds host states near the conduction edge onto each other, and the dopant's self-consistent potential mixes them. The scattering potential is the root-mean-square matrix element between those that first become nearly level, about 0.14 eV from the edge and 1.09 Å⁻¹ apart, times the cell's volume. Where a second band is nearly level at the same wavevector, the mean includes the element with it too, which may be zero by symmetry. In the Born approximation the rate of scattering between them goes as its square. It isn't a mobility, and says nothing of scattering between other states. It's left out where the dopant mixes them strongly with further levels. It hasn't been checked against measurements."], "members": [{"member": "Ge", "HSE06": 9.0, "r²SCAN": 10.0, "TASK": 12.0, "LAK": 9.0}, {"member": "Sn", "HSE06": 6.0, "r²SCAN": 7.0, "TASK": 10.0, "LAK": 8.0}, {"member": "Sb", "HSE06": 27.0, "r²SCAN": 23.0, "TASK": 29.0, "LAK": 24.0}, {"member": "Bi", "HSE06": 54.0, "r²SCAN": 48.0, "LAK": 53.0}], "agreement": {"margin": 10.0, "all methods": {"on_each_member's_sign": {"agree": 2, "disagree": 0, "too_close_to_tell": 2}, "on_each_pair's_order": {"agree": 5, "disagree": 0, "too_close_to_tell": 1}}, "r²SCAN against HSE06": {"on_each_member's_sign": {"agree": 2, "disagree": 0, "too_close_to_tell": 2}, "on_each_pair's_order": {"agree": 5, "disagree": 0, "too_close_to_tell": 1}, "mean_difference": -2.0, "mean_absolute_difference_as_percent_of_the_mean_size": 12.5, "mean_absolute_difference_in_changes_between_members_as_percent_of_their_mean_size": 16.0}, "LAK against HSE06": {"on_each_member's_sign": {"agree": 2, "disagree": 0, "too_close_to_tell": 2}, "on_each_pair's_order": {"agree": 5, "disagree": 0, "too_close_to_tell": 1}, "mean_difference": -0.5, "mean_absolute_difference_as_percent_of_the_mean_size": 6.2, "mean_absolute_difference_in_changes_between_members_as_percent_of_their_mean_size": 9.9}, "TASK against HSE06": {"on_each_member's_sign": {"agree": 1, "disagree": 0, "too_close_to_tell": 2}, "on_each_pair's_order": {"agree": 2, "disagree": 0, "too_close_to_tell": 1}, "mean_difference": 3.0, "mean_absolute_difference_as_percent_of_the_mean_size": 21.4, "mean_absolute_difference_in_changes_between_members_as_percent_of_their_mean_size": 9.5}}}, {"quantity": "the Fermi level's depth into the conduction band, in eV", "methods_and_checks": ["Plane-wave PAW calculations in VASP 6.6.1 (our patched build) of ordered supercells with the undoped lattice, on r²SCAN's structures (with rVV10 in a layered host), with no spin–orbit coupling. Our own script unfolds their bands onto the host's. The rise of the absorption edge, or of the Fermi level over the valence edge, missed our check: for 10 donors in oxides and GaN, HSE06's was always above the measured one, by a median of 0.24 eV, or 82%, and the meta-GGAs' by 0.23 to 0.29 eV. It had the right order in 39 of the 41 pairs of one lab's samples that differ by over 0.05 eV. Between two shapes of cell, for 120 donors and acceptors in r²SCAN, the dopant's effect on the Fermi level differed by a median of 0.006 eV (2% of its depth), and for one in ten by over 0.04 eV (9%). Its effect on the mass differed by under 4% of the mass for nine in ten."], "members": [{"member": "As", "note": "In HSE06, r²SCAN, TASK and LAK its effect on the Fermi level is uncertain.", "HSE06": 0.269, "r²SCAN": 0.259, "TASK": 0.27, "LAK": 0.254}, {"member": "Sb", "HSE06": 0.269, "r²SCAN": 0.26, "TASK": 0.269, "LAK": 0.254}, {"member": "Te", "note": "In TASK and LAK it mixes so much with the band that its mass is rough.", "HSE06": 0.377, "r²SCAN": 0.353, "TASK": 0.368, "LAK": 0.341}, {"member": "Bi", "HSE06": 0.27, "r²SCAN": 0.259, "TASK": 0.27, "LAK": 0.254}], "agreement": {"margin": 0.03, "all methods": {"on_each_member's_sign": {"agree": 4, "disagree": 0}, "on_each_pair's_order": {"agree": 3, "disagree": 0, "too_close_to_tell": 3}}, "r²SCAN against HSE06": {"on_each_member's_sign": {"agree": 4, "disagree": 0}, "on_each_pair's_order": {"agree": 3, "disagree": 0, "too_close_to_tell": 3}, "mean_difference": -0.0135, "mean_absolute_difference_as_percent_of_the_mean_size": 4.6, "mean_absolute_difference_in_changes_between_members_as_percent_of_their_mean_size": 14.2}, "TASK against HSE06": {"on_each_member's_sign": {"agree": 4, "disagree": 0}, "on_each_pair's_order": {"agree": 3, "disagree": 0, "too_close_to_tell": 3}, "mean_difference": -0.002, "mean_absolute_difference_as_percent_of_the_mean_size": 0.8, "mean_absolute_difference_in_changes_between_members_as_percent_of_their_mean_size": 9.2}, "LAK against HSE06": {"on_each_member's_sign": {"agree": 4, "disagree": 0}, "on_each_pair's_order": {"agree": 3, "disagree": 0, "too_close_to_tell": 3}, "mean_difference": -0.0205, "mean_absolute_difference_as_percent_of_the_mean_size": 6.9, "mean_absolute_difference_in_changes_between_members_as_percent_of_their_mean_size": 19.7}}}, {"quantity": "the electrons' optical mass, in free electron masses", "methods_and_checks": ["Plane-wave PAW calculations in VASP 6.6.1 (our patched build) of ordered supercells with the undoped lattice, on r²SCAN's structures (with rVV10 in a layered host), with no spin–orbit coupling. Our own script unfolds their bands onto the host's. The masses missed our check against measured plasma energies: for 10 pairs of host and dopant, HSE06's median error was 32%, and the meta-GGAs' 19 to 34%. In HSE06, Mo in In₂O₃ got no mass, and counts as a miss. P in Ge was within 1%, Sn in In₂O₃ about 10% too light, C in GaAs 45% too heavy, and Nb in SrTiO₃ 65% too light. Two labs' masses for Al in ZnO themselves differ by a factor of 1.8. Between two shapes of cell, for 120 donors and acceptors in r²SCAN, the dopant's effect on the Fermi level differed by a median of 0.006 eV (2% of its depth), and for one in ten by over 0.04 eV (9%). Its effect on the mass differed by under 4% of the mass for nine in ten."], "members": [{"member": "As", "note": "In HSE06, r²SCAN, TASK and LAK its effect on the Fermi level is uncertain.", "HSE06": 0.357, "r²SCAN": 0.368, "TASK": 0.36, "LAK": 0.386}, {"member": "Sb", "HSE06": 0.35, "r²SCAN": 0.361, "TASK": 0.351, "LAK": 0.377}, {"member": "Te", "note": "In TASK and LAK it mixes so much with the band that its mass is rough.", "HSE06": 0.39, "r²SCAN": 0.406, "TASK": 0.412, "LAK": 0.447}, {"member": "Bi", "HSE06": 0.353, "r²SCAN": 0.364, "TASK": 0.358, "LAK": 0.385}], "agreement": {"margin": 0.03, "all methods": {"on_each_member's_sign": {"agree": 4, "disagree": 0}, "on_each_pair's_order": {"agree": 3, "disagree": 0, "too_close_to_tell": 3}}, "r²SCAN against HSE06": {"on_each_member's_sign": {"agree": 4, "disagree": 0}, "on_each_pair's_order": {"agree": 3, "disagree": 0, "too_close_to_tell": 3}, "mean_difference": 0.0123, "mean_absolute_difference_as_percent_of_the_mean_size": 3.4, "mean_absolute_difference_in_changes_between_members_as_percent_of_their_mean_size": null}, "TASK against HSE06": {"on_each_member's_sign": {"agree": 4, "disagree": 0}, "on_each_pair's_order": {"agree": 3, "disagree": 0, "too_close_to_tell": 3}, "mean_difference": 0.00775, "mean_absolute_difference_as_percent_of_the_mean_size": 2.1, "mean_absolute_difference_in_changes_between_members_as_percent_of_their_mean_size": null}, "LAK against HSE06": {"on_each_member's_sign": {"agree": 4, "disagree": 0}, "on_each_pair's_order": {"agree": 3, "disagree": 0, "too_close_to_tell": 3}, "mean_difference": 0.0363, "mean_absolute_difference_as_percent_of_the_mean_size": 10.0, "mean_absolute_difference_in_changes_between_members_as_percent_of_their_mean_size": null}}}, {"quantity": "the electrons' optical mass over that of the undoped host's rigid bands with as many, less one, in %", "methods_and_checks": ["Plane-wave PAW calculations in VASP 6.6.1 (our patched build) of ordered supercells with the undoped lattice, on r²SCAN's structures (with rVV10 in a layered host), with no spin–orbit coupling. Our own script unfolds their bands onto the host's. Between two shapes of cell, for 120 donors and acceptors in r²SCAN, the dopant's effect on the Fermi level differed by a median of 0.006 eV (2% of its depth), and for one in ten by over 0.04 eV (9%). Its effect on the mass differed by under 4% of the mass for nine in ten."], "members": [{"member": "As", "note": "In HSE06, r²SCAN, TASK and LAK its effect on the Fermi level is uncertain.", "HSE06": 1.0, "r²SCAN": 2.0, "TASK": 3.0, "LAK": 2.0}, {"member": "Sb", "HSE06": -1.0, "r²SCAN": 0.0, "TASK": 0.0, "LAK": 0.0}, {"member": "Te", "note": "In TASK and LAK it mixes so much with the band that its mass is rough.", "HSE06": 9.0, "r²SCAN": 10.0, "TASK": 15.0, "LAK": 15.0}, {"member": "Bi", "HSE06": 0.0, "r²SCAN": 1.0, "TASK": 2.0, "LAK": 2.0}], "agreement": {"margin": 8.0, "all methods": {"on_each_member's_sign": {"agree": 1, "disagree": 0, "too_close_to_tell": 3}, "on_each_pair's_order": {"agree": 2, "disagree": 0, "too_close_to_tell": 4}}, "r²SCAN against HSE06": {"on_each_member's_sign": {"agree": 1, "disagree": 0, "too_close_to_tell": 3}, "on_each_pair's_order": {"agree": 2, "disagree": 0, "too_close_to_tell": 4}, "mean_difference": 1.0, "mean_absolute_difference_as_percent_of_the_mean_size": null, "mean_absolute_difference_in_changes_between_members_as_percent_of_their_mean_size": null}, "TASK against HSE06": {"on_each_member's_sign": {"agree": 1, "disagree": 0, "too_close_to_tell": 3}, "on_each_pair's_order": {"agree": 2, "disagree": 0, "too_close_to_tell": 4}, "mean_difference": 2.75, "mean_absolute_difference_as_percent_of_the_mean_size": null, "mean_absolute_difference_in_changes_between_members_as_percent_of_their_mean_size": null}, "LAK against HSE06": {"on_each_member's_sign": {"agree": 1, "disagree": 0, "too_close_to_tell": 3}, "on_each_pair's_order": {"agree": 2, "disagree": 0, "too_close_to_tell": 4}, "mean_difference": 2.5, "mean_absolute_difference_as_percent_of_the_mean_size": null, "mean_absolute_difference_in_changes_between_members_as_percent_of_their_mean_size": null}}}]}